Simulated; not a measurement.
{"formula": "VCo", "space_group": "Pm-3m", "property": "relaxed structure and formation energy", "method": {"name": "r²SCAN", "program": "dft", "known_error": "On magnetic metals in our tests, it missed measured formation enthalpies by 0.08 eV per atom and volumes by 2% on average. Its competing phases and elements may have used any of our builds. Put on one zero, their energies agreed within 0.13 meV per atom in nine of ten, but about one magnetic run in fifty ended in another state."}, "notes": ["A learned potential took the relaxation's first steps, and DFT finished it. No distortion of lower symmetry was looked for, except any that an order of spins or orbitals brings, so the crystal may be unstable against one.", "The hull is built from a list of measured and predicted phases of these elements, in the same method. Most of those were relaxed by a learned potential and then loosely by DFT, which in a few left the potential's cell as it was.", "In our tests the cohesive energies of 22 transition metals missed by 0.4 eV per atom on average, and a compound carries its elements' errors in proportion.", "The states at the Fermi level are averaged over about 0.1 eV.", "The formation energy is relative to bcc V and ferromagnetic fcc Co (lower in r²SCAN than its usual form).", "The relaxed crystal is itself among the listed phases, one from the Materials Project.", "r²SCAN puts the magnetic metals Cr, Fe and Co too low in energy beside many of their compounds, so one that has been made can seem unstable, most of all where that element is among its competing phases. In our tests, the formation energies of CoSb, Co₂P, Zr₂Co, HfCo₂, FeGe, FeSi and Cr₃Si lay about 0.1 to 0.2 eV per atom above measured ones, but those of Pt's alloys with Cr or Fe (CrPt₃, FePt, FePt₃ and Fe₃Pt) lay about as far below.", "r²SCAN can give a metal moments that are too large, or that the real one lacks, and can choose the wrong order."], "caution": "Some of these results are doubtful; see the notes after them.", "structure": {"cell": {"a": 2.889}, "sites": [["V", "1a", 0, 0, 0], ["Co", "1b", 0.5, 0.5, 0.5]], "relaxed_in": "r²SCAN", "before_relaxation": {"source": "a calculated one from the Open Quantum Materials Database", "space_group": "P4/mmm", "cell": {"a": 2.581, "c": 3.454}, "sites": [["V", "1a", 0, 0, 0], ["Co", "1d", 0.5, 0.5, 0.5]]}}, "values": {"formation_energy_eV_per_atom": -0.155, "energy_above_hull_meV_per_atom": 0, "cohesive_energy_eV_per_atom": 4.85, "band_gap_eV": 0.0, "states_at_fermi_level_per_eV_per_atom": 0.42, "unenhanced_sommerfeld_coefficient_mJ_per_K2_per_mol_of_atoms": 1.0, "density_g_per_cm3": 7.57, "volume_Å3_per_atom": 12.05, "magnetic_order": "ferromagnetic", "kind_of_order_is_decided_in_this_method": true, "net_moment_μB_per_formula_unit": 1.97, "dimensions_of_bonding": 3, "is_polar": false, "nearest_neighbours_Å": {"V–Co": 2.5}, "neighbours": {"V": "8 Co at 2.50 Å and 6 V at 2.89 Å", "Co": "8 V at 2.50 Å and 6 Co at 2.89 Å"}, "lowest_mixture_of_other_formulas": [{"formula": "V3Co", "space_group": "Pm-3n", "share_of_atoms": 0.667, "formation_energy_eV_per_atom": -0.16, "structure_is_from": "the Materials Project"}, {"formula": "Co", "share_of_atoms": 0.333}], "energy_above_that_mixture_meV_per_atom": -48}, "notes_on_the_results": {"notes": ["The crystal's relaxation moved far from the starting structure.", "The crystal's relaxation began in space group P4/mmm with 2 atoms in the primitive cell, and ended within 0.03 Å of the higher symmetry of space group Pm-3m.", "Learned potentials relaxed some other structures of this formula and put them higher, and DFT didn't calculate them. The nearest are in space groups R-3m and P4/mmm, and are estimated to lie about 90 and 100 meV per atom higher."]}, "run_times": {"relaxation_and_ground_state": ["The learned potential PET-OMat, first guess at the structure, which DFT may not use (2 atoms): 6 s on 4 vCPUs (AMD EPYC).", "r²SCAN single point, 31 runs: from 2 s (2 atoms, 2,000 k-points, light settings) to 22 s (4 atoms, 1,152 k-points, spin-polarised, light settings) on 4 vCPUs, summing to 5.1 min.", "r²SCAN single point (8 atoms, 864 k-points, spin-polarised, light settings): 15 s on 16 vCPUs (Intel Xeon).", "r²SCAN relaxation, 8 runs: from 11 s (4 atoms, 800 k-points, spin-polarised, 2 steps) to 42 s (4 atoms, 800 k-points, spin-polarised, 8 steps) on 4 vCPUs (Intel Xeon), summing to 2.6 min.", "r²SCAN relaxation, 11 runs (spin-polarised): from 7 s (4 atoms, 800 k-points, 4 steps) to 93 s (8 atoms, 2,048 k-points, 5 steps) on 16 vCPUs, summing to 5.5 min.", "r²SCAN single point with band energies (2 atoms, 8,192 k-points, bands at 288 k-points, spin-polarised): 14 s on 4 vCPUs (Intel Xeon).", "Together these used 2.1 vCPU-hours."]}}